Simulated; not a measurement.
{"formula": "Sc2(SeO4)3", "space_group": "P2_1/c", "property": "Bader charges", "method": {"name": "r²SCAN, with Bader's analysis of the density", "program": "our DFT code", "known_error": "In our tests on over 100 crystals, our DFT code's and VASP's mean charges of an element differed by 0.01 e in the median, and by about 0.3 e at most, in perchlorates, where our DFT code's match a calculation with all the electrons."}, "notes": ["A Bader charge is not an oxidation state: in a salt it's usually smaller, and in an alloy it also counts how the atoms share the space.", "Our own script averages the atoms' charges, and gives any maximum of the density on a bond between two like atoms of a non-metal or metalloid to those atoms.", "The remaining notes are on the crystal's structure and ground state.", "The gap in r²SCAN is typically 20 to 30% too narrow, by our tests."], "values": {"mean_charges_e": {"Sc": 2.22, "Se": 3.1, "O": -1.14}, "mean_basin_volumes_Å3": {"Sc": 8.5, "Se": 8.1, "O": 17.3}}, "structure": {"cell": {"a": 8.913, "b": 9.224, "c": 15.2, "beta": 124.86}, "sites": [["Sc", "4e", 0.1315, 0.0318, 0.3844], ["Sc", "4e", 0.3691, 0.0335, 0.1175], ["Se", "4e", 0.0416, 0.7472, 0.5068], ["Se", "4e", 0.2453, 0.1229, 0.849], ["Se", "4e", 0.4672, 0.6167, 0.8569], ["O", "4e", 0.0158, 0.625, 0.9246], ["O", "4e", 0.0351, 0.6875, 0.1049], ["O", "4e", 0.0584, 0.0262, 0.777], ["O", "4e", 0.1239, 0.1312, 0.0645], ["O", "4e", 0.2024, 0.2034, 0.3262], ["O", "4e", 0.2382, 0.6676, 0.5565], ["O", "4e", 0.3212, 0.0772, 0.5459], ["O", "4e", 0.3337, 0.6064, 0.8987], ["O", "4e", 0.3396, 0.0895, 0.9759], ["O", "4e", 0.388, 0.0817, 0.8182], ["O", "4e", 0.3953, 0.0002, 0.2601], ["O", "4e", 0.4635, 0.7194, 0.3149]], "relaxed_in": "r²SCAN", "starting_structure": "a measured one from the Crystallography Open Database"}, "ground_state": {"method": "r²SCAN", "program": "our DFT code", "energy_above_hull_meV_per_atom": 0, "magnetic_order": "none"}, "notes_on_the_results": {"notes": ["The basins leave out 3% of the cell, where the density is under 0.001 electrons per bohr³."]}, "run_times": {"this_property": ["Our DFT code, r²SCAN single point with Bader charges (68 atoms, 36 k-points): 50 s on 16 vCPUs (AMD EPYC)."]}}